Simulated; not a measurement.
{"series": "added F, on bare Ag(100)", "what_changes": "the coverage", "about": "These values are gathered from the members' own records, and the series may have further members that aren't given here. A pair of members is compared in the methods that have both. The methods disagree on it if two put it in opposite orders, each by more than any stated margin, and it's otherwise too close to tell if one is within that margin. Signs are counted likewise. A percentage is null where the mean size is within the margin. Agreement between methods doesn't show that they're right.", "quantities": [{"quantity": "the mean energy of 1/2 F₂(g) → F(surface), in eV", "methods_and_checks": ["r²SCAN+rVV10, on the lowest structures that a search on learned potentials and DFT's relaxations found. A mean or a change counts from the starting surface. RPBE and rev-vdW-DF2 are single points on the r²SCAN+rVV10 structures and lattice, and of those only rev-vdW-DF2 has dispersion. The cell keeps the untreated lattice, so a modified layer can be strained. Energies have no zero-point, thermal or spin–orbit terms, and none is a barrier. Against measurements, r²SCAN+rVV10 overbound atoms on metals by a mean 12% of their bonds (28% for halogens), where RPBE erred by 5%, and its shifts of levels were off by 38%. Both missed our marks."], "members": [{"member": "0.8 per nm², or 1/16 for each (1×1) cell of the unreconstructed face", "note": "The added atoms lie on the surface, and break none of its back bonds.", "r²SCAN+rVV10": -3.05, "RPBE": -2.33, "rev-vdW-DF2": -2.66}, {"member": "3.0 per nm², or 1/4 for each (1×1) cell of the unreconstructed face", "note": "The added atoms lie on the surface, and break none of its back bonds.", "r²SCAN+rVV10": -3.05, "RPBE": -2.38, "rev-vdW-DF2": -2.67}, {"member": "6.0 per nm², or 1/2 for each (1×1) cell of the unreconstructed face", "note": "The added atoms lie on the surface, and break none of its back bonds.", "r²SCAN+rVV10": -2.99, "RPBE": -2.28, "rev-vdW-DF2": -2.6}, {"member": "9.0 per nm², or 3/4 for each (1×1) cell of the unreconstructed face", "note": "The added atoms lie on the surface, and break none of its back bonds.", "r²SCAN+rVV10": -2.84, "RPBE": -2.07, "rev-vdW-DF2": -2.44}, {"member": "12.0 per nm², or 1 for each (1×1) cell of the unreconstructed face", "note": "Back bonds broken in the cell: 16. Added atoms that lie beneath a neighbour: 11. Atoms other than H, N, O, S and halogens that lie over 1.2 Å from the starting places that they best match: 4 Ag (up to 1.8 Å; 4 lifted by over 1.5 Å, and at most 1.8).", "r²SCAN+rVV10": -2.72, "RPBE": -2.04, "rev-vdW-DF2": -2.35}, {"member": "18.1 per nm², or 3/2 for each (1×1) cell of the unreconstructed face", "note": "Back bonds broken in the cell: 104. Added atoms that lie beneath a neighbour: 16. Atoms other than H, N, O, S and halogens that lie over 1.2 Å from the starting places that they best match: 32 Ag (up to 2.0 Å). With so many moved, another matching of the atoms could give far fewer broken and new bonds. New bonds among the surface's own atoms: 40 Ag–Ag. The added atoms have parted a group of 32 of its own atoms from the rest, so which atom came from where is unsure.", "r²SCAN+rVV10": -2.66, "RPBE": -2.04, "rev-vdW-DF2": -2.29}, {"member": "24.1 per nm², or 2 for each (1×1) cell of the unreconstructed face", "note": "Back bonds broken in the cell: 92. Added atoms that lie beneath a neighbour: 20. Atoms other than H, N, O, S and halogens that lie over 1.2 Å from the starting places that they best match: 32 Ag (up to 2.8 Å; 24 lifted by over 1.5 Å, and at most 2.0). With so many moved, another matching of the atoms could give far fewer broken and new bonds. New bonds among the surface's own atoms: 24 Ag–Ag. The added atoms have parted a group of 16 of its own atoms from the rest, so which atom came from where is unsure.", "r²SCAN+rVV10": -2.64, "RPBE": -1.94, "rev-vdW-DF2": -2.25}], "agreement": {"margin": 0.03, "all methods": {"on_each_member's_sign": {"agree": 7, "disagree": 0}, "on_each_pair's_order": {"agree": 16, "disagree": 0, "too_close_to_tell": 5}}, "RPBE against r²SCAN+rVV10": {"on_each_member's_sign": {"agree": 7, "disagree": 0}, "on_each_pair's_order": {"agree": 16, "disagree": 0, "too_close_to_tell": 5}, "mean_difference": 0.696, "mean_absolute_difference_as_percent_of_the_mean_size": 24.4, "mean_absolute_difference_in_changes_between_members_as_percent_of_their_mean_size": 25.4}, "rev-vdW-DF2 against r²SCAN+rVV10": {"on_each_member's_sign": {"agree": 7, "disagree": 0}, "on_each_pair's_order": {"agree": 19, "disagree": 0, "too_close_to_tell": 2}, "mean_difference": 0.384, "mean_absolute_difference_as_percent_of_the_mean_size": 13.5, "mean_absolute_difference_in_changes_between_members_as_percent_of_their_mean_size": 6.1}}}, {"quantity": "the change of the work function, in eV", "methods_and_checks": [{"for": ["0.8 per nm², or 1/16 for each (1×1) cell of the unreconstructed face", "3.0 per nm², or 1/4 for each (1×1) cell of the unreconstructed face", "6.0 per nm², or 1/2 for each (1×1) cell of the unreconstructed face", "9.0 per nm², or 3/4 for each (1×1) cell of the unreconstructed face"], "about": "r²SCAN+rVV10, on the lowest structures that a search on learned potentials and DFT's relaxations found. A mean or a change counts from the starting surface. RPBE and rev-vdW-DF2 are single points on the r²SCAN+rVV10 structures and lattice, and of those only rev-vdW-DF2 has dispersion. The cell keeps the untreated lattice, so a modified layer can be strained. Energies have no zero-point, thermal or spin–orbit terms, and none is a barrier. Against measurements, r²SCAN+rVV10 overbound atoms on metals by a mean 12% of their bonds (28% for halogens), where RPBE erred by 5%, and its shifts of levels were off by 38%. Both missed our marks."}, {"for": ["12.0 per nm², or 1 for each (1×1) cell of the unreconstructed face", "18.1 per nm², or 3/2 for each (1×1) cell of the unreconstructed face", "24.1 per nm², or 2 for each (1×1) cell of the unreconstructed face"], "about": "r²SCAN+rVV10, on the lowest structures that a search on learned potentials and DFT's relaxations found. A mean or a change counts from the starting surface. RPBE and rev-vdW-DF2 are single points on the r²SCAN+rVV10 structures and lattice, and of those only rev-vdW-DF2 has dispersion. The cell keeps the untreated lattice, so a modified layer can be strained. Energies have no zero-point, thermal or spin–orbit terms, and none is a barrier. Against measurements, r²SCAN+rVV10 overbound atoms on metals by a mean 12% of their bonds (28% for halogens), where RPBE erred by 5%, and its shifts of levels were off by 38%. Both missed our marks. A rebuilt layer's shift of levels depends on the structure that its search ended in, which all the methods share. In 76 such layers a second search moved it by a mean 22% (0.24 eV) in r²SCAN+rVV10, and by up to 2 eV, with a change of sign. It moved 78 plain overlayers' shifts by a mean 4%, and seven of those by 0.05 to 0.5 eV."}], "members": [{"member": "0.8 per nm², or 1/16 for each (1×1) cell of the unreconstructed face", "r²SCAN+rVV10": 0.19, "RPBE": 0.19, "rev-vdW-DF2": 0.2}, {"member": "3.0 per nm², or 1/4 for each (1×1) cell of the unreconstructed face", "r²SCAN+rVV10": 0.75, "RPBE": 0.76, "rev-vdW-DF2": 0.77}, {"member": "6.0 per nm², or 1/2 for each (1×1) cell of the unreconstructed face", "r²SCAN+rVV10": 1.69, "RPBE": 1.66, "rev-vdW-DF2": 1.65}, {"member": "9.0 per nm², or 3/4 for each (1×1) cell of the unreconstructed face", "r²SCAN+rVV10": 2.69, "RPBE": 2.58, "rev-vdW-DF2": 2.55}, {"member": "12.0 per nm², or 1 for each (1×1) cell of the unreconstructed face", "r²SCAN+rVV10": 1.61, "RPBE": 1.54, "rev-vdW-DF2": 1.51}, {"member": "18.1 per nm², or 3/2 for each (1×1) cell of the unreconstructed face", "r²SCAN+rVV10": 1.93, "RPBE": 1.89, "rev-vdW-DF2": 1.87}, {"member": "24.1 per nm², or 2 for each (1×1) cell of the unreconstructed face", "r²SCAN+rVV10": 1.02, "RPBE": 1.02, "rev-vdW-DF2": 1.03}], "agreement": {"margin": 0.03, "all methods": {"on_each_member's_sign": {"agree": 7, "disagree": 0}, "on_each_pair's_order": {"agree": 21, "disagree": 0}}, "RPBE against r²SCAN+rVV10": {"on_each_member's_sign": {"agree": 7, "disagree": 0}, "on_each_pair's_order": {"agree": 21, "disagree": 0}, "mean_difference": -0.0343, "mean_absolute_difference_as_percent_of_the_mean_size": 2.6, "mean_absolute_difference_in_changes_between_members_as_percent_of_their_mean_size": 5.1}, "rev-vdW-DF2 against r²SCAN+rVV10": {"on_each_member's_sign": {"agree": 7, "disagree": 0}, "on_each_pair's_order": {"agree": 21, "disagree": 0}, "mean_difference": -0.0429, "mean_absolute_difference_as_percent_of_the_mean_size": 3.8, "mean_absolute_difference_in_changes_between_members_as_percent_of_their_mean_size": 7.3}}}, {"quantity": "the energy to take off Ag(g), in eV", "methods_and_checks": ["r²SCAN+rVV10. Each value is one local removal from the lowest structure that a search found, with ligands from within 5 Å. What stays behind was only relaxed, so a value is an upper bound, and can jump by several eV between members with the atom that was within reach and how well its hole heals. All the methods share those structures, so their agreement doesn't make such a jump a trend in etching. None has been checked against a measurement. RPBE and rev-vdW-DF2 are single points on the r²SCAN+rVV10 structures and lattice, and of those only rev-vdW-DF2 has dispersion. The cell keeps the untreated lattice, so a modified layer can be strained. Energies have no zero-point, thermal or spin–orbit terms, and none is a barrier."], "members": [{"member": "0.8 per nm², or 1/16 for each (1×1) cell of the unreconstructed face", "note": "Bonds cut: 8 Ag–Ag and 1 Ag–F.", "r²SCAN+rVV10": 3.61, "RPBE": 2.19, "rev-vdW-DF2": 3.13}, {"member": "3.0 per nm², or 1/4 for each (1×1) cell of the unreconstructed face", "note": "Bonds cut: 8 Ag–Ag and 2 Ag–F.", "r²SCAN+rVV10": 3.51, "RPBE": 2.17, "rev-vdW-DF2": 3.04}, {"member": "6.0 per nm², or 1/2 for each (1×1) cell of the unreconstructed face", "note": "Bonds cut: 8 Ag–Ag and 2 Ag–F.", "r²SCAN+rVV10": 3.6, "RPBE": 2.09, "rev-vdW-DF2": 3.08}, {"member": "9.0 per nm², or 3/4 for each (1×1) cell of the unreconstructed face", "note": "Bonds cut: 8 Ag–Ag and 3 Ag–F.", "r²SCAN+rVV10": 3.8, "RPBE": 2.17, "rev-vdW-DF2": 3.24}, {"member": "12.0 per nm², or 1 for each (1×1) cell of the unreconstructed face", "note": "Bonds cut: 7 Ag–Ag and 3 Ag–F.", "r²SCAN+rVV10": 3.83, "RPBE": 2.24, "rev-vdW-DF2": 3.25}, {"member": "18.1 per nm², or 3/2 for each (1×1) cell of the unreconstructed face", "note": "Bonds cut: 8 Ag–Ag and 2 Ag–F.", "r²SCAN+rVV10": 3.83, "RPBE": 2.29, "rev-vdW-DF2": 3.29}, {"member": "24.1 per nm², or 2 for each (1×1) cell of the unreconstructed face", "note": "Bonds cut: 2 Ag–F and 6 Ag–Ag.", "r²SCAN+rVV10": 3.75, "RPBE": 2.16, "rev-vdW-DF2": 3.15}], "agreement": {"margin": 0.03, "all methods": {"on_each_member's_sign": {"agree": 7, "disagree": 0}, "on_each_pair's_order": {"agree": 10, "disagree": 1, "too_close_to_tell": 10}}, "RPBE against r²SCAN+rVV10": {"on_each_member's_sign": {"agree": 7, "disagree": 0}, "on_each_pair's_order": {"agree": 10, "disagree": 1, "too_close_to_tell": 10}, "mean_difference": -1.52, "mean_absolute_difference_as_percent_of_the_mean_size": 41.0, "mean_absolute_difference_in_changes_between_members_as_percent_of_their_mean_size": 80.1}, "rev-vdW-DF2 against r²SCAN+rVV10": {"on_each_member's_sign": {"agree": 7, "disagree": 0}, "on_each_pair's_order": {"agree": 16, "disagree": 0, "too_close_to_tell": 5}, "mean_difference": -0.536, "mean_absolute_difference_as_percent_of_the_mean_size": 14.5, "mean_absolute_difference_in_changes_between_members_as_percent_of_their_mean_size": 39.1}}}]}